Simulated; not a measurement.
{"formula": "C17H11IN6", "space_group": "Cc", "property": "band gap", "method": {"name": "HSE06, without phonons or spin–orbit coupling, but for the values that name the coupling", "program": "dft", "known_error": ""}, "notes": ["The change that spin–orbit coupling makes to the gap is from HSE06 made self-consistent with it.", "Coordinates of k are in the reciprocal axes of the conventional cell."], "values": {"band_gap_eV": 2.12, "gap_type": "indirect, but nearly direct", "valence_top_at": "Γ", "conduction_bottom_at": "zone-boundary point k = (0, 1, 0)", "least_direct_gap_eV": 2.13, "least_direct_gap_at": "zone-boundary point k = (0, 1, 0)", "band_gap_with_spin_orbit_eV": 1.89, "least_direct_gap_with_spin_orbit_eV": 1.91}, "structure": {"cell": {"a": 13.326, "b": 12.874, "c": 10.821, "beta": 113.48}, "sites": [["C", "4a", 0, -0.0092, 0], ["C", "4a", 0.0058, 0.0963, 0.9742], ["C", "4a", 0.0253, 0.3964, 0.7212], ["C", "4a", 0.0572, 0.0784, 0.4541], ["C", "4a", 0.105, 0.3916, 0.9667], ["C", "4a", 0.1176, 0.0403, 0.3848], ["C", "4a", 0.1193, 0.0664, 0.8654], ["C", "4a", 0.3113, 0.3097, 0.7431], ["C", "4a", 0.3363, 0.0944, 0.6908], ["C", "4a", 0.3654, 0.1749, 0.6209], ["C", "4a", 0.3538, 0.2255, 0.2117], ["C", "4a", 0.362, 0.2801, 0.6546], ["C", "4a", 0.3599, 0.1935, 0.0925], ["C", "4a", 0.4259, 0.2243, 0.4618], ["C", "4a", 0.4346, 0.196, 0.3334], ["C", "4a", 0.446, 0.326, 0.517], ["C", "4a", 0.4471, 0.1321, 0.0974], ["H", "4a", 0.0548, 0.1614, 0.4701], ["H", "4a", 0.071, 0.4368, 0.0258], ["H", "4a", 0.0948, 0.445, 0.734], ["H", "4a", 0.1675, 0.4357, 0.9495], ["H", "4a", 0.1623, 0.0923, 0.3463], ["H", "4a", 0.1664, 0.0985, 0.8126], ["H", "4a", 0.1373, 0.3187, 1.0188], ["H", "4a", 0.2868, 0.2723, 0.214], ["H", "4a", 0.2973, 0.2167, -0.0032], ["H", "4a", 0.4503, 0.4652, 0.0527], ["H", "4a", 0.4554, 0.1061, 0.0068], ["N", "4a", 0.0178, 0.3653, 0.8361], ["N", "4a", 0.0651, 0.1338, 0.909], ["N", "4a", 0.2693, 0.3295, 0.8152], ["N", "4a", 0.3112, 0.0315, 0.7492], ["N", "4a", 0.3915, 0.1491, 0.5184], ["N", "4a", 0.4073, 0.3533, 0.608], ["I", "4a", 0.1343, 0.3398, 0.3439]], "relaxed_in": "r²SCAN+rVV10", "starting_structure": "a measured one from the Crystallography Open Database"}, "ground_state": {"method": "r²SCAN+rVV10", "program": "dft", "energy_above_hull_meV_per_atom": 308, "band_gap_eV": 1.49, "band_gap_with_spin_orbit_eV": 1.29, "magnetic_order": "none"}, "notes_on_the_results": {"notes": ["The remaining notes are on the crystal's structure and ground state.", "Its volume ends 6% smaller than in the measured structure from which it began. The calculation leaves out thermal and zero-point expansion."]}, "run_times": {"this_property": ["HSE06 single point with band energies, 2 runs (70 atoms): 39 s (12 k-points, bands at 3 k-points) and 74 s (9 k-points, bands at 2 k-points) on 32 vCPUs (Intel Xeon).", "HSE06+SOC single point with band energies (70 atoms, 9 k-points, bands at 2 k-points): 4.5 min on 32 vCPUs (Intel Xeon).", "Together these used 3.4 vCPU-hours."]}}